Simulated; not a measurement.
{"formula": "CsYZnBr6", "space_group": "P312", "property": "spin–orbit splittings at the band edges", "method": {"name": "r²SCAN with spin–orbit coupling", "program": "dft", "known_error": "In our tests on 11 semiconductors with no atom heavier than tellurium, r²SCAN's split-off energies were typically 5% under the measured ones (in Carrier and Wei, arXiv:cond-mat/0403409), while its gaps are usually too narrow, and its spin splittings have had only one test against measurement (Sakano et al., arXiv:1205.3005)."}, "notes": ["The bands, and so the gap, were made self-consistent with spin–orbit coupling, with no atom moved.", "Coordinates of k are in the reciprocal axes of the conventional cell.", "The remaining notes are on the crystal's structure and ground state.", "The gap of a halide in r²SCAN+rVV10 is typically 25 to 35% too narrow, by our tests."], "structure": {"cell": {"a": 6.962, "c": 8.094}, "sites": [["Cs", "1a", 0, 0, 0], ["Y", "1d", "1/3", "2/3", 0.5], ["Zn", "1f", "2/3", "1/3", 0.5], ["Br", "6l", 0.3745, 0.0181, 0.692]], "relaxed_in": "r²SCAN+rVV10", "starting_structure": "a calculated one from the Alexandria database"}, "values": {"r²SCAN_gap_without_the_coupling_eV": 3.98, "r²SCAN_gap_with_the_coupling_eV": 3.84, "valence_top_at": "near k = (0, 0, 0.33)", "conduction_bottom_at": "Γ", "valence_spin_splitting_meV": 5, "valence_spin_splitting_coefficient_α_eV_Å": "under 0.05", "conduction_spin_splitting_meV": 0, "conduction_spin_splitting_coefficient_α_eV_Å": "under 0.05"}, "ground_state": {"method": "r²SCAN+rVV10", "program": "dft", "energy_above_hull_meV_per_atom": 68, "magnetic_order": "none"}, "notes_on_the_results": {"notes": ["Without the coupling, neither edge is a threefold level that lies clear of the other bands, so no split-off energy is given.", "Spins at the valence edge: the band's two branches lie 4.7 meV apart. The edge lies 0.129 Å⁻¹ from A, where time reversal makes them meet, and 1.7 meV higher than the band there. Near A they have no splitting that is linear in k, or one with a coefficient under 0.05 eV Å. The fit gives about 0.022, which is too small to be resolved here.", "Spins at the conduction edge: the band's two branches lie within 1 meV of each other. Near Γ they have no splitting that is linear in k, or one with a coefficient under 0.05 eV Å. The fit gives about 0.038, which is too small to be resolved here."]}, "run_times": {"this_property": ["r²SCAN single point, 2 runs (9 atoms): 11 s (48 k-points) and 12 s (150 k-points) on 4 vCPUs (Intel Xeon).", "r²SCAN single point with band energies, 2 runs (9 atoms, 48 k-points): 16 s (bands at 13 k-points) and 24 s (bands at 38 k-points) on 4 vCPUs (Intel Xeon).", "r²SCAN+SOC single point with band energies (9 atoms, 48 k-points, with a search for the band edges over many further k-points): 24 s on 16 vCPUs (AMD EPYC).", "Together these used 11 vCPU-minutes."]}}